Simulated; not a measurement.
{"formula": "Ca2IrCu3", "space_group": "R-3m", "property": "Bader charges", "method": {"name": "r²SCAN, with Bader's analysis of the density", "program": "our DFT code", "known_error": "In our tests on over 100 crystals, our DFT code's and VASP's mean charges of an element differed by 0.01 e in the median, and by about 0.3 e at most, in perchlorates, where our DFT code's match a calculation with all the electrons."}, "notes": ["A Bader charge is not an oxidation state: in a salt it's usually smaller, and in an alloy it also counts how the atoms share the space.", "Our own script averages the atoms' charges, and gives any maximum of the density on a bond between two like atoms of a non-metal or metalloid to those atoms.", "Electrons between the atoms, as in an electride, count as an atom's unless the density has a maximum there.", "The values leave out spin–orbit coupling."], "values": {"mean_charges_e": {"Ca": 1.29, "Ir": -1.48, "Cu": -0.37}, "mean_basin_volumes_Å3": {"Ca": 13.0, "Ir": 25.3, "Cu": 16.4}}, "structure": {"cell": {"a": 5.127, "c": 13.243}, "sites": [["Ca", "6c", 0, 0, 0.3734], ["Ir", "3a", 0, 0, 0], ["Cu", "9d", 0.5, 0, 0.5]], "relaxed_in": "r²SCAN", "starting_structure": "a calculated one from the Alexandria database"}, "ground_state": {"method": "r²SCAN", "program": "our DFT code", "energy_above_hull_meV_per_atom": 0, "magnetic_order": "none"}, "run_times": {"this_property": ["Our DFT code, r²SCAN single point with Bader charges (6 atoms, 1,024 k-points): 23 s on 4 vCPUs (AMD EPYC)."]}}